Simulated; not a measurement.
{"formula": "Na4Pa3TaN8", "space_group": "R-3m", "property": "refractive index and optical absorption", "method": {"name": "r²SCAN by independent particles, moved to HSE06's gap, without excitons, local fields, phonons or spin–orbit coupling", "program": "dft", "known_error": "In our tests on 54 crystals with direct gaps over 1.2 eV, it missed the refractive index measured below the gap by 3% on average, while Abbe numbers were about a quarter too high, and absorption near the edge was often only half the measured."}, "notes": ["If p, d or f levels of Pa form a band edge, spin–orbit coupling mixes them, which can brighten a weak or forbidden transition, though not one that parity forbids, and can shrink the spread between polarisations. r²SCAN misplaces the f levels of Pa, so the transitions from or to them are unreliable.", "The onsets share the error of HSE06's gap. In our three tests on gaps that end in an empty f level, HSE06 without spin–orbit coupling lay 0 to 1.1 eV above the measured optical gap.", "Coordinates of k are in the reciprocal axes of the conventional cell.", "The remaining notes are on the crystal's structure and ground state.", "Few compounds of Pa have been made, so a missing competing phase is likelier than usual.", "The gap in r²SCAN is typically 20 to 30% too narrow, by our tests.", "With spin–orbit coupling a gap in r²SCAN is usually too narrow, so it needn't be nearer the real one than the gap without."], "structure": {"cell": {"a": 6.911, "c": 16.937}, "sites": [["Na", "3a", 0, 0, 0], ["Na", "9e", 0.5, 0, 0], ["Pa", "9d", 0.5, 0, 0.5], ["Ta", "3b", 0, 0, 0.5], ["N", "6c", 0, 0, 0.2296], ["N", "18h", 0.1579, 0.8421, 0.5623]], "relaxed_in": "r²SCAN", "starting_structure": "a calculated one from the Alexandria database"}, "values": {"refractive_index_at_long_wavelengths": 2.48, "electronic_permittivity": 6.13, "refractive_index_at_589_nm": 2.62, "refractive_index_at_589_nm_by_polarisation": {"across c": 2.79, "along c": 2.23}, "birefringence_at_long_wavelengths": 0.474, "birefringence_at_589_nm": 0.558, "abbe_number": 13, "onset_of_direct_absorption_at_1_per_μm_eV": 3.27, "onset_above_band_gap_eV": 0.5, "onset_of_direct_absorption_at_10_per_μm_eV": 3.5, "direct_absorption_at_589_nm_per_μm": 0, "efficiency_of_an_ideal_solar_cell_0.5_μm_thick_by_direct_absorption_percent": 2.1}, "ground_state": {"method": "r²SCAN", "program": "dft", "energy_above_hull_meV_per_atom": 44, "magnetic_order": "none"}, "notes_on_the_results": {"notes": ["Every transition is moved up by 1.17 eV, which makes the least direct gap 3.09 eV, as in HSE06. The band gap in HSE06 is 2.76 eV, and without phonons nothing is absorbed between the two. The calculated cell is nearly 4 copies of a smaller one, whose bands it folds together, so the least direct gap here may be an indirect gap of that smaller cell.", "The transition across r²SCAN's least direct gap, at the zone-boundary point k = (0, 0, 1.5) in this cell's folded zone, is forbidden or nearly so: its Kane energy 2|p|²/m is under 0.01 eV. The first transition at that point whose mean Kane energy is 1 eV or more lies 1.05 eV higher.", "Some polarisation reaches 1 per μm at 3.24 eV, and at 3.44 eV all of them do, a spread of 0.20 eV. By axis, it is first reached at 3.24 eV across c and 3.44 eV along c.", "Up to 10 eV, the mean ε₂, smoothed by 0.1 eV, has peaks of 3.0 at 3.7 eV, 8.5 at 5.0 eV and 6.6 at 7.2 eV.", "Sunlight (AM1.5G) offers 3.4 mA/cm² above the band gap of 2.76 eV, of which a film 500 nm thick on a mirror, with no reflection at its front, absorbs 1.0 by direct transitions. With only the radiative loss of a perfect absorber with that gap, a film's efficiency would be 2.1%.", "Spin–orbit coupling, which is left out, narrows the band gap by 0.42 eV, and may move the onsets by as much. The Abbe number would be lower, with the edge so near to blue light. A solar cell's efficiency could be far from this one."]}, "run_times": {"this_property": ["HSE06 single point with band energies (16 atoms, 50 k-points, bands at 2 k-points): 79 s on 16 vCPUs (Intel Xeon).", "r²SCAN single point with independent-particle optics (16 atoms, 4×4×4 k-mesh, 155 bands, k·p interpolation between the k-points): 73 s on 4 vCPUs (Intel Xeon).", "r²SCAN single point with independent-particle optics (16 atoms, 4×4×4 k-mesh, 1 k-point for the optics, 65 empty bands): 21 s on 4 vCPUs (Intel Xeon).", "Together these used 27 vCPU-minutes."]}}